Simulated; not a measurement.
{"formula": "CsSn2Cl5", "space_group": "I4/mcm", "property": "electric field gradients and quadrupole couplings", "method": {"name": "r²SCAN+rVV10", "program": "dft", "known_error": "In our tests on 74 crystals, 83 quadrupole couplings of various elements lay typically 10% from the measured ones, and within 25% four times in five, though small ones can be far off."}, "notes": ["The gradients are for atoms at rest. Vzz is the tensor's principal value of largest size. A coupling is the size of eQVzz/h, for the isotope's tabulated quadrupole moment Q (Stone, IAEA, INDC(NDS)-0833, 2021). A site's number counts its element's sites in the structure's order.", "Spin–orbit coupling is left out, which can move the gradients at and beside Sn. In our tests it moved some heavy elements' by next to nothing, and Bi's in Bi₂Se₃ by over half.", "The remaining notes are on the crystal's structure and ground state.", "The gap of a halide in r²SCAN+rVV10 is typically 25 to 35% too narrow, by our tests."], "structure": {"cell": {"a": 8.067, "c": 14.77}, "sites": [["Cs", "4a", 0, 0, 0.25], ["Sn", "8h", 0.1788, 0.6788, 0], ["Cl", "4c", 0, 0, 0], ["Cl", "16l", 0.1643, 0.6643, 0.3738]], "relaxed_in": "r²SCAN+rVV10", "starting_structure": "a measured one from the Crystallography Open Database"}, "values": {"sites": {"Cs": {"Vzz_1e21_V_per_m2": 0.37, "asymmetry": 0.0, "isotope": "133Cs", "quadrupole_coupling_size_MHz": 0.03, "highest_NQR_line_MHz": 0.007}, "Sn": {"Vzz_1e21_V_per_m2": 14.6, "asymmetry": 0.77}, "Cl1": {"Vzz_1e21_V_per_m2": -9.19, "asymmetry": 0.0, "Vzz_axis": "along c", "isotope": "35Cl", "quadrupole_coupling_size_MHz": 18.1, "highest_NQR_line_MHz": 9.07}, "Cl2": {"Vzz_1e21_V_per_m2": 8.49, "asymmetry": 0.08, "Vzz_axis": "towards a neighbouring Sn", "isotope": "35Cl", "quadrupole_coupling_size_MHz": 16.8, "highest_NQR_line_MHz": 8.4}}}, "ground_state": {"method": "r²SCAN+rVV10", "program": "dft", "energy_above_hull_meV_per_atom": 0, "magnetic_order": "none"}, "notes_on_the_results": {"notes": ["By Löwdin's projections, Cl1's p orbital along the axis of Vzz holds 1.90 electrons, and the two across it 1.76 each on average; Cl2's p orbital along the axis of Vzz holds 1.70 electrons, and the two across it 1.86 each on average. These counts move charge from anions to cations, so they compare only between sites with like neighbours, and to about 0.03 electron. In our tests an imbalance of under 0.2 electron followed the gradient poorly."]}, "run_times": {"this_property": ["r²SCAN+rVV10 single point with electric field gradients (16 atoms, 75 k-points): 23 s on 4 vCPUs (AMD EPYC).", "r²SCAN+rVV10 single point (16 atoms, 75 k-points): 28 s on 4 vCPUs (AMD EPYC).", "Together these used 3.4 vCPU-minutes."]}}